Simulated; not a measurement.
{"formula": "SmDy3S6", "space_group": "P2_1/m", "property": "refractive index and optical absorption", "method": {"name": "r²SCAN by independent particles, moved to HSE06's gap, without excitons, local fields, phonons or spin–orbit coupling", "program": "our DFT code", "known_error": "We have no test with 4f electrons held in the core, and in our tests on 54 other crystals with direct gaps over 1.2 eV, it missed the refractive index measured below the gap by 3% on average."}, "notes": ["The 4f electrons of Sm and Dy are held in the core, so every transition from or to them is missing, and the real crystal can absorb light below these onsets.", "The onsets share the error of HSE06's gap. In our tests on six semiconductors with 4f electrons in the core, HSE06's gap was narrower than the measured one, mostly an edge of absorption, by 0.35 eV on average and by up to 0.6.", "The remaining notes are on the crystal's structure and ground state.", "Sm and Dy are calculated as trivalent, with their 4f electrons held in the core, so those moments and levels are left out. Their PAW files are pslibrary's, regenerated with an added f projector that was set by agreement with VASP.", "Sm's empty 4f level may really lie below the conduction band, and narrow the gap.", "The gap in r²SCAN is typically 20 to 30% too narrow, by our tests."], "caution": "Some of these results are doubtful; see the notes after them.", "values": {"refractive_index_at_long_wavelengths": 2.5, "electronic_permittivity": 6.27, "refractive_index_at_589_nm": 2.68, "refractive_index_at_589_nm_by_polarisation": {"at 3° from a": 2.65, "along b": 2.69, "nearly perpendicular to the ab plane": 2.69}, "birefringence_at_long_wavelengths": 0.027, "birefringence_at_589_nm": 0.041, "abbe_number": null, "onset_of_direct_absorption_at_1_per_μm_eV": 2.47, "onset_above_band_gap_eV": 0.63, "onset_of_direct_absorption_at_10_per_μm_eV": 3.7, "direct_absorption_at_589_nm_per_μm": 0.034, "efficiency_of_an_ideal_solar_cell_0.5_μm_thick_by_direct_absorption_percent": 10.0}, "structure": {"cell": {"a": 11.036, "b": 3.964, "c": 11.311, "beta": 108.71}, "sites": [["Sm", "2e", 0.0468, 0.25, 0.1926], ["Dy", "2e", 0.1613, 0.25, 0.5852], ["Dy", "2e", 0.4368, 0.25, 0.3319], ["Dy", "2e", 0.6814, 0.25, 0.0029], ["S", "2e", 0.1145, 0.25, 0.9628], ["S", "2e", 0.3966, 0.25, 0.561], ["S", "2e", 0.4776, 0.25, 0.1121], ["S", "2e", 0.7402, 0.25, 0.7744], ["S", "2e", 0.8061, 0.25, 0.2511], ["S", "2e", 0.9181, 0.25, 0.5963]], "relaxed_in": "r²SCAN", "starting_structure": "a calculated one from the Alexandria database"}, "ground_state": {"method": "r²SCAN", "program": "our DFT code", "energy_above_hull_meV_per_atom": 0, "magnetic_order_without_4f_moments": "none"}, "notes_on_the_results": {"notes": ["Every transition is moved up by 0.48 eV, which makes the least direct gap 1.84 eV, as in HSE06. That is also its band gap.", "The transition across r²SCAN's least direct gap, at Γ, is forbidden or nearly so: its Kane energy 2|p|²/m is under 0.01 eV. The first transition at that point whose mean Kane energy is 1 eV or more lies 1.42 eV higher.", "Direct absorption that is under 1 per μm, but can still matter in a thick piece, begins at the least direct gap of 1.84 eV.", "Some polarisation reaches 1 per μm at 2.37 eV, and at 2.57 eV all of them do, a spread of 0.20 eV. The first polarisation lies at 21° from c and the last along b, 90° apart.", "Up to 9 eV, the mean ε₂, smoothed by 0.1 eV, has a peak of 8.9 at 5.6 eV.", "Light of 589 nm lies above the direct gap, so the index there is the real part of a complex one, which we haven't tested and which can change fast with the wavelength. The mean index rises by 0.1671 from 656 to 486 nm, for an Abbe number of 10.1, which doesn't count, since the crystal absorbs at or near those wavelengths.", "Sunlight (AM1.5G) offers 18.6 mA/cm² above the band gap of 1.84 eV, of which a film 500 nm thick on a mirror, with no reflection at its front, absorbs 7.2. With only the radiative loss of a perfect absorber with that gap, a film's efficiency would be 10.0%."]}, "run_times": {"this_property": ["Our DFT code, HSE06 single point with band energies (20 atoms, 36 k-points, bands at 3 k-points): 5.4 min on 32 vCPUs (Intel Xeon).", "Our DFT code, r²SCAN single point with independent-particle optics (20 atoms, 48 k-points, 207 bands, k·p interpolation between the k-points): 2.2 min on 4 vCPUs (Intel Xeon).", "Our DFT code, r²SCAN single point with independent-particle optics (20 atoms, 48 k-points, 1 k-point for the optics, 70 empty bands): 38 s on 4 vCPUs (Intel Xeon).", "Together these used 3.1 vCPU-hours."]}}